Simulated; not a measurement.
{"formula": "NiHfF6", "space_group": "Fm-3m", "property": "relaxed structure and formation energy", "method": {"name": "r²SCAN+U (U = 2.4 eV on Ni)", "program": "dft", "known_error": "On oxides and halides with a U in our tests, it missed measured formation enthalpies by 0.03 eV per atom and volumes by 1% on average. Its competing phases and elements may have used any of our builds. Put on one zero, their energies agreed within 0.13 meV per atom in nine of ten, but about one magnetic run in fifty ended in another state."}, "notes": ["A learned potential took the relaxation's first steps, and DFT finished it. No distortion of lower symmetry was looked for, except any that an order of spins or orbitals brings, so the crystal may be unstable against one.", "The values with spin–orbit coupling rest on a further run, with no atom moved and the spins started along c. All the others leave it out.", "The hull is built from a list of measured and predicted phases of these elements, in the same method. Most of those were relaxed by a learned potential and then loosely by DFT, which in a few left the potential's cell as it was.", "The energies of the metals with a U, and of O₂, F₂ and Cl₂, each have a shift that is fitted to measured formation enthalpies.", "In our tests on fluorides of Cr and Co, the method favoured the metal's higher valence by about 0.2 eV per metal atom, which bears on the energy above the hull.", "The formation energy is relative to Ni's fitted energy, hcp Hf and F₂'s fitted energy.", "Our list of phases has no other structure of this formula, so none was compared.", "Its gap is called direct or indirect in the zone of the magnetic cell, which is twice as large as the crystal's primitive cell and folds its bands.", "In our tests on five chlorides and bromides, the gap in r²SCAN with a U was up to 1.5 eV too narrow. We have tested no fluoride, whose gap may be several eV too narrow.", "r²SCAN+U can choose the wrong magnetic order, or give one to a crystal that really has none."], "values": {"formation_energy_eV_per_atom": -3.405, "energy_above_hull_meV_per_atom": 19, "band_gap_eV": 5.58, "gap_is_direct": true, "least_direct_gap_eV": 5.58, "density_g_per_cm3": 4.58, "volume_Å3_per_atom": 15.92, "magnetic_order": "antiferromagnetic", "kind_of_order_is_decided_in_this_method": true, "net_moment_μB_per_formula_unit": 0.0, "formation_energy_with_spin_orbit_eV_per_atom": -3.402, "band_gap_with_spin_orbit_eV": 5.53, "dimensions_of_bonding": 3, "is_polar": false, "nearest_neighbours_Å": {"Hf–F": 2.0, "Ni–F": 2.0}, "neighbours": {"Ni": "6 F at 2.00 Å [NiF₆ octahedron]", "Hf": "6 F at 2.00 Å [HfF₆ octahedron]", "F": "1 Ni at 2.00 Å and 1 Hf at 2.00 Å (Ni–F–Hf 180°)"}, "shortest_distances_of_other_pairs_Å": {"Ni–Hf": 3.99}, "lowest_mixture_of_other_formulas": [{"formula": "HfF4", "space_group": "P4_2/m", "share_of_atoms": 0.625, "formation_energy_eV_per_atom": -4.093, "structure_is_by_analogy": true}, {"formula": "NiF2", "space_group": "P4_2/mnm", "share_of_atoms": 0.375, "formation_energy_eV_per_atom": -2.309, "structure_is_from": "the Materials Project"}], "energy_above_that_mixture_meV_per_atom": 19}, "structure": {"cell": {"a": 7.986}, "sites": [["Ni", "4a", 0, 0, 0], ["Hf", "4b", 0.5, 0.5, 0.5], ["F", "24e", 0.2498, 0, 0]], "relaxed_in": "r²SCAN+U (U = 2.4 eV on Ni)", "before_relaxation": {"source": "a calculated one from the Open Quantum Materials Database", "space_group": "Fm-3m", "cell": {"a": 7.841}, "sites": [["Ni", "4a", 0, 0, 0], ["Hf", "4b", 0.5, 0.5, 0.5], ["F", "24e", 0.2484, 0, 0]]}}, "notes_on_the_results": {"notes": ["Through its 6 F, Ni shares corners with 6 Hf. Through its 6 F, Hf shares corners with 6 Ni.", "The HfF₄ in the mixture lies 6 meV per atom below a measured form, which is in space group C2/c (COD 1539700).", "The relaxed crystal is itself among the listed phases, one built by analogy with a form of NiZrF₆.", "Occupations of the d shells' natural orbitals, out of 1 for each spin, with U = 2.4 eV on Ni: Ni, majority 1.00 × 5 and minority 1.00 × 3, 0.09 × 2."]}, "run_times": {"relaxation_and_ground_state": ["The learned potential PET-OMat, first guess at the structure, which DFT may not use (8 atoms): 10 s on 4 vCPUs (AMD EPYC).", "r²SCAN+U single point, 7 runs: from 5 s (8 atoms, 4×4×4 k-mesh, light settings) to 11 s (16 atoms, 32 k-points, spin-polarised, light settings) on 4 vCPUs (AMD EPYC), summing to 59 s.", "r²SCAN+U single point (16 atoms, 256 k-points, spin-polarised): 12 s on 16 vCPUs (AMD EPYC).", "r²SCAN+U relaxation (8 atoms, 4×4×4 k-mesh, spin-polarised, 5 steps): 10 s on 4 vCPUs (AMD EPYC).", "r²SCAN+U single point with band energies, 2 runs (16 atoms, 256 k-points, spin-polarised): 17 s (bands at 47 k-points) and 20 s (bands at 61 k-points) on 16 vCPUs (AMD EPYC).", "r²SCAN+U single point with band energies (16 atoms, 36 k-points, bands at 10 k-points, spin-polarised): 16 s on 4 vCPUs (AMD EPYC).", "r²SCAN+U+SOC single point with band energies (16 atoms, 36 k-points, bands at 10 k-points): 20 s on 16 vCPUs (AMD EPYC).", "Together these used 25 vCPU-minutes."]}}